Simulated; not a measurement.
{"formula": "Tl2GeS3", "space_group": "C2/m", "property": "electric field gradients and quadrupole couplings", "method": {"name": "r²SCAN+rVV10", "program": "dft", "known_error": "In our tests on 74 crystals, 83 quadrupole couplings of various elements lay typically 10% from the measured ones, and within 25% four times in five, though small ones can be far off."}, "notes": ["The gradients are for atoms at rest. Vzz is the tensor's principal value of largest size. A coupling is the size of eQVzz/h, for the isotope's tabulated quadrupole moment Q (Stone, IAEA, INDC(NDS)-0833, 2021). A site's number counts its element's sites in the structure's order.", "Spin–orbit coupling is left out, which can move the gradients at and beside Tl. In our tests it moved some heavy elements' by next to nothing, and Bi's in Bi₂Se₃ by over half.", "We haven't compared a gradient at Tl1 and Tl2 with measurement, so the known error doesn't cover it.", "The remaining notes are on the crystal's structure and ground state.", "Without spin–orbit coupling, a narrow gap in r²SCAN+rVV10 of a compound of Sb, Te, Hg or Tl can be too wide as well as too narrow.", "With spin–orbit coupling a gap in r²SCAN+rVV10 is usually too narrow, so it needn't be nearer the real one than the gap without."], "caution": "Some of these results are doubtful; see the notes after them.", "structure": {"cell": {"a": 23.2, "b": 3.65, "c": 7.16, "beta": 93.89}, "sites": [["Tl", "4i", 0.0095, 0, 0.2532], ["Tl", "4i", 0.1675, 0, 0.7863], ["Ge", "4i", 0.354, 0, 0.7201], ["S", "4i", 0.2072, 0, 0.2919], ["S", "4i", 0.4077, 0, 0.4815], ["S", "4i", 0.4096, 0, 0.9784]], "relaxed_in": "r²SCAN+rVV10", "starting_structure": "a calculated one from the Alexandria database"}, "values": {"sites": {"Tl1": {"Vzz_1e21_V_per_m2": -3.32, "asymmetry": 0.54}, "Tl2": {"Vzz_1e21_V_per_m2": -1.85, "asymmetry": 0.84}, "Ge": {"Vzz_1e21_V_per_m2": -6.52, "asymmetry": 0.64, "isotope": "73Ge", "quadrupole_coupling_size_MHz": 30.9, "highest_NQR_line_MHz": 4.97}, "S1": {"Vzz_1e21_V_per_m2": -16.6, "asymmetry": 0.69, "Vzz_axis": "along c", "isotope": "33S", "quadrupole_coupling_size_MHz": 27.9, "highest_NQR_line_MHz": 15.0}, "S2": {"Vzz_1e21_V_per_m2": 13.7, "asymmetry": 0.38, "Vzz_axis": "towards a neighbouring Ge", "isotope": "33S", "quadrupole_coupling_size_MHz": 22.9, "highest_NQR_line_MHz": 11.7}, "S3": {"Vzz_1e21_V_per_m2": 13.7, "asymmetry": 0.38, "Vzz_axis": "towards a neighbouring Ge", "isotope": "33S", "quadrupole_coupling_size_MHz": 23.0, "highest_NQR_line_MHz": 11.8}}}, "ground_state": {"method": "r²SCAN+rVV10", "program": "dft", "energy_above_hull_meV_per_atom": 11, "magnetic_order": "none"}, "notes_on_the_results": {"notes": ["By Löwdin's projections, S1's p orbital along the axis of Vzz holds 1.79 electrons, and the two across it 1.36 each on average; S2's p orbital along the axis of Vzz holds 1.29 electrons, and the two across it 1.64 each on average; S3's p orbital along the axis of Vzz holds 1.29 electrons, and the two across it 1.64 each on average. These counts move charge from anions to cations, so they compare only between sites with like neighbours, and to about 0.03 electron. In our tests such counts followed large changes of a gradient, but not always those of about 10%.", "Where the asymmetry is near 1, Vzz's sign and axis say little.", "The remaining notes are on the crystal's structure and ground state.", "The crystal's relaxation began in space group P-1 with 12 atoms in the primitive cell, and ended within 0.03 Å of the higher symmetry of space group C2/m.", "The crystal lies 11 meV per atom above another structure of this formula, one from the Materials Project in space group P-1."]}, "run_times": {"this_property": ["r²SCAN+rVV10 single point with electric field gradients (12 atoms, 144 k-points): 23 s on 16 vCPUs (Intel Xeon).", "r²SCAN+rVV10 single point (12 atoms, 144 k-points): 17 s on 16 vCPUs (Intel Xeon).", "Together these used 11 vCPU-minutes."]}}